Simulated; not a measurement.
{"series": "A molecule breaks one of a surface atom's bonds (the etchant: X₂; the proton's relay: none; the surface: Si₀.₅Ge₀.₅(100)-(2×1), with one X on each dimer atom; the site: atom 54, (*Ge)(*Si)GeX₂; the bond: to *Si (a back bond); the atom's end groups: X₂; the atom's bonds to the solid: 2; the earlier steps: 1 × X₂)", "what_changes": "the halogen X", "about": "These values are gathered from the members' own records, and the series may have further members that aren't given here. A pair of members is compared in the methods that have both. The methods disagree on it if two put it in opposite orders, each by more than any stated margin, and it's otherwise too close to tell if one is within that margin. Signs are counted likewise. A percentage is null where the mean size is within the margin. Agreement between methods doesn't show that they're right.", "quantities": [{"quantity": "the reaction energy, in eV", "methods_and_checks": ["Plane-wave PAW DFT on slabs in VASP 6.6.1, with no zero-point terms. A learned potential proposed the structures, r²SCAN+rVV10 converged them, and any other method is a single point on those. Where 17 saddles from the same search were set against experiments, mostly for small molecules on silicon and metals, r²SCAN+rVV10's energy from the gas was off by 0.38 eV on average (70% of their mean size), and too low in 16. Against seven measured activation energies of eliminations from silanes, halodisilanes and germanes in the gas, r²SCAN+rVV10 with zero-point terms was off by 0.18 eV on average (8%), and missed our mark on the changes between like reactions (0.28 eV off, or about 100% of their mean size). On those molecules ωB97M-V (7%) and CCSD(T) (5%) met our marks. The highest step of one atom's removal didn't predict the measured activation energies of eight whole etches of Si and SiO₂, and missed our mark. Three of those, all by halogens or their atoms, had a stage for which no path to a stable product was found, and the other five were off by 0.8 eV on average (about 80%). These checks, and any counts of repeated searches, are from calculations in our DFT code, another code. The quickest 26 of 28 steps that were searched afresh in both codes had the same sort of outcome, though in one a search found only a part of the path. Their r²SCAN+rVV10 barriers and other energies differed by a mean 0.018 eV (under 2%), and by at most 0.05 eV but for two reaction energies (0.13 and 0.28 eV), whose searches probably found different products. The other 2 weren't compared. RPBE has no dispersion term, so can put a state that dispersion binds, as it does a large adsorbed molecule, far too high. The methods' agreement is therefore also counted without it."], "members": [{"member": "F", "note": "Its own record lists a doubt. A search for the etchant's first reaction there has a record of its own. It's to the lowest product found.", "r²SCAN+rVV10": -6.83, "HSE06-D3(BJ)": -6.53, "rev-vdW-DF2": -6.43, "RPBE": -5.83}, {"member": "Cl", "note": "Its own record lists a doubt. A search for the etchant's first reaction there has a record of its own. Its layer is crowded, and the value includes that strain or its relief.", "r²SCAN+rVV10": -2.53, "HSE06-D3(BJ)": -2.37, "rev-vdW-DF2": -2.32, "RPBE": -1.31}], "agreement": {"margin": 0.03, "all methods but RPBE": {"on_each_member's_sign": {"agree": 2, "disagree": 0}, "on_each_pair's_order": {"agree": 1, "disagree": 0}}, "all methods": {"on_each_member's_sign": {"agree": 2, "disagree": 0}, "on_each_pair's_order": {"agree": 1, "disagree": 0}}, "HSE06-D3(BJ) against r²SCAN+rVV10": {"on_each_member's_sign": {"agree": 2, "disagree": 0}, "on_each_pair's_order": {"agree": 1, "disagree": 0}, "mean_difference": 0.23, "mean_absolute_difference_as_percent_of_the_mean_size": 4.9, "mean_absolute_difference_in_changes_between_members_as_percent_of_their_mean_size": 3.3}, "rev-vdW-DF2 against r²SCAN+rVV10": {"on_each_member's_sign": {"agree": 2, "disagree": 0}, "on_each_pair's_order": {"agree": 1, "disagree": 0}, "mean_difference": 0.305, "mean_absolute_difference_as_percent_of_the_mean_size": 6.5, "mean_absolute_difference_in_changes_between_members_as_percent_of_their_mean_size": 4.4}, "RPBE against r²SCAN+rVV10": {"on_each_member's_sign": {"agree": 2, "disagree": 0}, "on_each_pair's_order": {"agree": 1, "disagree": 0}, "mean_difference": 1.11, "mean_absolute_difference_as_percent_of_the_mean_size": 23.7, "mean_absolute_difference_in_changes_between_members_as_percent_of_their_mean_size": 5.1}}}]}